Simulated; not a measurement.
{"formula": "Ca2AgF6", "space_group": "P-1", "property": "electric field gradients and quadrupole couplings", "method": {"name": "r²SCAN", "program": "dft", "known_error": "In our tests on 74 crystals, none a known magnet or with a U, 83 quadrupole couplings lay typically 10% from the measured ones, but small ones can be far off, and in four salts with nearly degenerate d orbitals Fe's Mössbauer splittings were mostly 1.6 to 3 times too large."}, "notes": ["The gradients are for atoms at rest. Vzz is the tensor's principal value of largest size. A coupling is the size of eQVzz/h, for the isotope's tabulated quadrupole moment Q (Stone, IAEA, INDC(NDS)-0833, 2021). A site's number counts its element's sites in the structure's order.", "The gradients are those of the magnetic state, whose order, uneven filling of the orbitals or slight distortion can give a site a gradient or an asymmetry that the structure's symmetry forbids. Where it makes a site's atoms differ, the largest is given. An NQR line leaves out the hyperfine field of that order, which would split it.", "The remaining notes are on the crystal's structure and ground state.", "r²SCAN can choose the wrong magnetic order, or give one to a crystal that really has none."], "caution": "The crystal's structure or ground state is in some doubt; see the notes after the results.", "values": {"sites": {"Ag": {"Vzz_1e21_V_per_m2": -18.3, "asymmetry": 0.37}, "Ca": {"Vzz_1e21_V_per_m2": 1.22, "asymmetry": 0.74, "Vzz_axis": "at 70° to its shortest bond (to F)", "isotope": "43Ca", "quadrupole_coupling_size_MHz": 1.21, "highest_NQR_line_MHz": 0.243}, "F1": {"Vzz_1e21_V_per_m2": -0.88, "asymmetry": 0.73}, "F2": {"Vzz_1e21_V_per_m2": 7.65, "asymmetry": 0.15}, "F3": {"Vzz_1e21_V_per_m2": 8.89, "asymmetry": 0.08}}}, "structure": {"cell": {"a": 3.901, "b": 5.453, "c": 6.442, "alpha": 108.82, "beta": 106.23, "gamma": 94.37}, "sites": [["Ag", "1a", 0, 0, 0], ["Ca", "2i", 0.3256, 0.3341, 0.6652], ["F", "2i", 0.1615, 0.4628, 0.3456], ["F", "2i", 0.1889, 0.9513, 0.3291], ["F", "2i", 0.4539, 0.2563, 0.0134]], "relaxed_in": "r²SCAN", "starting_structure": "a calculated one from the Alexandria database"}, "ground_state": {"method": "r²SCAN", "program": "dft", "energy_above_hull_meV_per_atom": 39, "magnetic_order": "ferromagnetic"}, "notes_on_the_results": {"notes": ["The remaining notes are on the crystal's structure and ground state.", "The crystal's relaxation began in space group Immm with 9 atoms in the primitive cell, and didn't keep that symmetry.", "Without a U, the gap in r²SCAN of a compound with moments on an open d shell can be several times too narrow."]}, "run_times": {"this_property": ["r²SCAN single point with electric field gradients (36 atoms, 144 k-points, spin-polarised): 2.5 min on 16 vCPUs (AMD EPYC)."]}}